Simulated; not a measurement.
{"material": "Fm-3m LuS(100) on Pnma Co₂Si(001)", "family": "joints between two conductors", "design": {"substrate": "Co2Si", "film": "LuS", "fit": 1}, "method": "One abrupt interface between two stoichiometric slabs in vacuum, at 0 K, with the film strained to the substrate. Indices are on the axes of each space group's standard setting. Each crystal was relaxed beforehand in r²SCAN+rVV10 in VASP. The learned potential PET-MAD ranked its faces and endings, and with D3 chose the arrangement, and but for magnetic metals and some other magnets set the film's thinning and inner displacements and each slab's far face, which DFT holds as they are. r²SCAN+rVV10 in our DFT code (PAW, 480 eV, dipole correction) relaxed up to 6 Å on each side of the interface, and the same atoms of each slab alone, for up to three pairs of endings. The values are those of the pair with the highest work of separation less the cost of its two cuts, which is the potential's less what the bare slabs gain in DFT.", "check_against_measurements": {"summary": "The works were compared with published values for 30 pairs. The 6 pairs of solid elements, whose values rest on estimated surface energies, were 0.27 J/m² off (root mean square), but the 24 of a metal on a carbide, nitride or boride, mostly measured as liquid drops and then raised by 28% (the median by which the solid metals' calculated surface energies exceed their liquids' measured surface tensions), were 1.3 J/m² too high on average, and their differences hardly beat predicting none (1.15 against 1.26 J/m²). The work functions of 41 faces, nearly all of elements, were 0.31 eV off, and 0.11 eV too low on average. Works between other compounds, and the distance, are unchecked. About a fifth of the library was added after this comparison: most of its magnets, ordered alloys and semimetals, every crystal of over 24 atoms, and those with Pr, Nd or a noble gas.", "properties": {"work of separation": {"bar": "missed, with an error in a change of 1.18 J/m², against a bar of 0.45 and 1.44 for predicting no change", "least_change_taken_as_resolved": "1.45 J/m²"}, "contact potential": {"bar": "missed, with an error in a change of 0.41 eV, against a bar of 0.30 and 0.82 for predicting no change", "least_change_taken_as_resolved": "0.45 eV"}}}, "known_limit": "Where our DFT code holds a lanthanide's 4f shell in the core, it uses pslibrary's PAW files with an added f projector. That projector was set by agreement with VASP, so a repeat in VASP isn't wholly independent.", "warnings": ["Co₂Si is taken to have no magnetic order, and so has no spin here, whether or not r²SCAN would give it a moment.", "The 4f electrons of Lu are held in the core, as for a trivalent atom, by pslibrary's PAW files with an added f projector that was set by agreement with VASP.", "Nothing tests how far the two crystals would react in time, or whether this interface could be grown. Other faces, endings or oxygen contents can give very different values."], "substrate": {"formula": "Co2Si", "space_group": "Pnma", "lattice_lengths_A": [4.798, 3.659, 6.982], "face": "(001)", "cells_in_the_ending": 1, "outer_planes_before_relaxing": "CoSi, Co at 1.1 Å, Co at 1.5 Å, CoSi at 2.4 Å", "on_the_relaxed_bare_face": "each element's outermost atom lies at a depth of 0.0 Å for Co and 0.2 Å for Si", "bare_work_function_eV": 4.79}, "film": {"formula": "LuS", "space_group": "Fm-3m", "lattice_lengths_A": [5.339, 5.339, 5.339], "face": "(100)", "cells_in_the_ending": 1, "outer_planes_before_relaxing": "LuS, LuS at 2.7 Å", "on_the_relaxed_bare_face": "each element's outermost atom lies at a depth of 0.0 Å for S and 0.4 Å for Lu", "note": "The lattice lengths are the unstrained crystal's, and the bare levels the strained film's.", "bare_work_function_eV": 2.43}, "fit": "5 cells of LuS(100) on 4 of Co₂Si(001), with [011] along [010], in 70.2 Å² and 146 atoms; the film is strained by +1.7% and −3.1% in the plane and +0.4% along its normal", "values": {"work_of_separation_J_per_m2": 2.96, "shortest_distance_across_A": 2.27, "contact_potential_eV": -2.36}, "standard_errors": {}, "definitions": {"work_of_separation_J_per_m2": "The energy to part the interface into two relaxed slabs, with the film still strained.", "shortest_distance_across_A": "The shortest distance between an atom of the substrate and one of the film.", "contact_potential_eV": "The film's work function less the substrate's, on the bare faces that join."}, "search": ["the learned potential PET-MAD, with D3's dispersion, relaxed 32 placings, and has a work of separation of 3.02 J/m² for this one", "Co₂Si ends, before relaxing and in one cell of its face, in CoSi, Co at 1.1 Å, Co at 1.5 Å, CoSi at 2.4 Å", "LuS ends, before relaxing and in one cell of its face, in LuS, LuS at 2.7 Å"], "other_endings": [], "bonding": "shortest distance across 2.27 Å (S–Co, the film's atom first); contacts within 1.17 times their covalent radii and 0.7 Å of both atoms' shortest: S–Co 4.3 per nm² at 2.27–2.41 Å, Lu–Co 18.5 per nm² at 2.60–3.11 Å, Lu–Si 11.4 per nm² at 2.76–3.31 Å", "structure": {"cell_A": [[3.659, 0.0, 0.0], [0.0, 19.191, 0.0], [0.0, 0.0, 40.32]], "symbols": "Co Si Co Co Si Co Co Si Co Co Si Co Co Si Co Co Si Co Co Si Co Co Si Co Co Si Co Co Si Co Co Si Co Co Si Co Co Si Co Co Si Co Co Si Co Co Si Co Co Si Co Co Si Co Co Si Co Co Si Co Co Si Co Co Si Co Co Si Co Co Si Co Co Si Co Co Si Co Co Si Co Co Si Co Co Si Co Co Si Co Co Si Co Co Si Co Lu S Lu S Lu S Lu S Lu S Lu S Lu S Lu S Lu S Lu S Lu S Lu S Lu S Lu S Lu S Lu S Lu S Lu S Lu S Lu S Lu S Lu S Lu S Lu S Lu S", "substrate_atoms": 96, "positions_from_the_learned_potential_A": [[0.91, 1.4, 7.16], [0.91, 3.73, 7.31], [2.74, 0.18, 8.08], [2.74, 2.61, 8.43], [0.91, 1.5, 9.34], [0.91, 3.97, 9.61], [2.74, 0.81, 10.45], [2.74, 3.32, 10.73], [0.92, 2.22, 11.55], [0.91, 4.62, 11.98], [2.74, 0.95, 12.74], [2.74, 3.22, 13.03], [0.91, 1.57, 13.94], [0.91, 3.84, 14.22], [2.74, 0.19, 14.99], [2.74, 2.59, 15.45], [0.91, 1.49, 16.26], [0.91, 3.98, 16.52], [2.74, 0.83, 17.39], [2.75, 3.35, 17.72], [0.92, 2.25, 18.6], [0.92, 4.65, 18.91], [2.75, 1.12, 19.61], [2.75, 3.39, 20.06], [0.91, 6.2, 7.16], [0.91, 8.53, 7.31], [2.74, 4.98, 8.08], [2.74, 7.41, 8.43], [0.91, 6.3, 9.34], [0.91, 8.77, 9.61], [2.74, 5.61, 10.45], [2.74, 8.12, 10.73], [0.92, 7.02, 11.55], [0.91, 9.42, 11.98], [2.74, 5.75, 12.74], [2.74, 8.02, 13.03], [0.91, 6.37, 13.94], [0.91, 8.64, 14.22], [2.74, 4.98, 14.98], [2.74, 7.39, 15.42], [0.92, 6.27, 16.21], [0.92, 8.77, 16.49], [2.74, 5.64, 17.32], [2.75, 8.14, 17.71], [0.92, 7.02, 18.53], [0.92, 9.38, 18.88], [2.75, 5.86, 19.48], [2.75, 8.1, 20.07], [0.91, 11.0, 7.16], [0.91, 13.33, 7.31], [2.74, 9.78, 8.08], [2.74, 12.21, 8.43], [0.91, 11.1, 9.34], [0.91, 13.57, 9.61], [2.74, 10.41, 10.45], [2.74, 12.92, 10.73], [0.92, 11.82, 11.55], [0.91, 14.21, 11.98], [2.74, 10.55, 12.74], [2.74, 12.82, 13.03], [0.91, 11.17, 13.94], [0.91, 13.44, 14.22], [2.74, 9.78, 14.98], [2.75, 12.19, 15.44], [0.92, 11.08, 16.23], [0.92, 13.56, 16.55], [2.75, 10.42, 17.32], [2.75, 12.93, 17.76], [0.92, 11.78, 18.56], [0.92, 14.21, 19.05], [2.75, 10.53, 19.5], [2.75, 12.72, 20.08], [0.91, 15.8, 7.16], [0.91, 18.12, 7.31], [2.74, 14.58, 8.08], [2.74, 17.01, 8.43], [0.91, 15.9, 9.34], [0.91, 18.37, 9.61], [2.74, 15.2, 10.45], [2.74, 17.72, 10.73], [0.92, 16.61, 11.55], [0.91, 19.01, 11.98], [2.74, 15.35, 12.74], [2.74, 17.62, 13.03], [0.91, 15.97, 13.94], [0.91, 18.24, 14.22], [2.74, 14.56, 14.99], [2.74, 16.95, 15.38], [0.92, 15.84, 16.23], [0.91, 18.4, 16.51], [2.74, 15.2, 17.38], [2.74, 17.64, 17.48], [0.92, 16.61, 18.54], [0.92, 19.07, 18.98], [2.75, 15.51, 19.6], [2.75, 17.85, 19.63], [0.92, 17.64, 32.83], [2.75, 15.72, 33.16], [2.75, 15.72, 30.33], [0.92, 17.64, 30.26], [0.92, 17.64, 27.63], [2.75, 15.72, 27.63], [2.75, 15.72, 25.02], [0.92, 17.64, 24.93], [0.92, 17.63, 21.53], [2.75, 15.77, 22.44], [0.92, 13.8, 32.83], [2.75, 11.88, 33.16], [2.75, 11.88, 30.33], [0.92, 13.8, 30.26], [0.92, 13.8, 27.63], [2.75, 11.88, 27.63], [2.75, 11.89, 24.94], [0.92, 13.8, 24.88], [0.92, 13.88, 21.8], [2.75, 11.94, 22.27], [0.92, 9.96, 32.83], [2.75, 8.04, 33.16], [2.75, 8.04, 30.33], [0.92, 9.96, 30.26], [0.92, 9.96, 27.63], [2.75, 8.04, 27.63], [2.75, 8.04, 24.94], [0.92, 9.97, 24.86], [0.91, 9.98, 21.66], [2.74, 8.04, 22.3], [0.92, 6.12, 32.83], [2.75, 4.21, 33.16], [2.75, 4.2, 30.33], [0.92, 6.13, 30.26], [0.92, 6.12, 27.63], [2.75, 4.2, 27.63], [2.75, 4.2, 24.93], [0.92, 6.12, 24.86], [0.91, 6.1, 21.58], [2.75, 4.14, 22.26], [0.92, 2.28, 32.83], [2.75, 0.37, 33.16], [2.75, 0.37, 30.33], [0.92, 2.29, 30.26], [0.92, 2.29, 27.63], [2.75, 0.37, 27.63], [2.75, 0.36, 25.02], [0.92, 2.29, 24.87], [0.91, 2.19, 21.73], [2.75, 0.29, 22.45]], "relaxed_positions_A": [[0.91, 1.4, 7.16], [0.91, 3.73, 7.31], [2.74, 0.18, 8.08], [2.74, 2.61, 8.43], [0.91, 1.5, 9.34], [0.91, 3.97, 9.61], [2.74, 0.81, 10.45], [2.74, 3.32, 10.73], [0.92, 2.22, 11.55], [0.91, 4.62, 11.98], [2.74, 0.95, 12.74], [2.74, 3.22, 13.03], [0.91, 1.57, 13.94], [0.91, 3.84, 14.22], [2.74, 0.2, 15.01], [2.74, 2.6, 15.46], [0.92, 1.49, 16.26], [0.92, 3.97, 16.53], [2.74, 0.84, 17.41], [2.74, 3.38, 17.77], [0.92, 2.25, 18.63], [0.92, 4.65, 18.92], [2.74, 1.13, 19.63], [2.75, 3.39, 20.08], [0.91, 6.2, 7.16], [0.91, 8.53, 7.31], [2.74, 4.98, 8.08], [2.74, 7.41, 8.43], [0.91, 6.3, 9.34], [0.91, 8.77, 9.61], [2.74, 5.61, 10.45], [2.74, 8.12, 10.73], [0.92, 7.02, 11.55], [0.91, 9.42, 11.98], [2.74, 5.75, 12.74], [2.74, 8.02, 13.03], [0.91, 6.37, 13.94], [0.91, 8.64, 14.22], [2.74, 4.99, 14.99], [2.74, 7.41, 15.43], [0.92, 6.28, 16.22], [0.92, 8.77, 16.5], [2.74, 5.66, 17.32], [2.74, 8.16, 17.77], [0.92, 7.01, 18.57], [0.92, 9.37, 18.9], [2.74, 5.84, 19.48], [2.75, 8.07, 20.12], [0.91, 11.0, 7.16], [0.91, 13.33, 7.31], [2.74, 9.78, 8.08], [2.74, 12.21, 8.43], [0.91, 11.1, 9.34], [0.91, 13.57, 9.61], [2.74, 10.41, 10.45], [2.74, 12.92, 10.73], [0.92, 11.82, 11.55], [0.91, 14.21, 11.98], [2.74, 10.55, 12.74], [2.74, 12.82, 13.03], [0.91, 11.17, 13.94], [0.91, 13.44, 14.22], [2.74, 9.8, 14.99], [2.74, 12.21, 15.46], [0.92, 11.08, 16.24], [0.92, 13.55, 16.58], [2.74, 10.43, 17.33], [2.74, 12.97, 17.85], [0.92, 11.77, 18.6], [0.92, 14.22, 19.13], [2.75, 10.51, 19.51], [2.75, 12.68, 20.14], [0.91, 15.8, 7.16], [0.91, 18.12, 7.31], [2.74, 14.58, 8.08], [2.74, 17.01, 8.43], [0.91, 15.9, 9.34], [0.91, 18.37, 9.61], [2.74, 15.2, 10.45], [2.74, 17.72, 10.73], [0.92, 16.61, 11.55], [0.91, 19.01, 11.98], [2.74, 15.35, 12.74], [2.74, 17.62, 13.03], [0.91, 15.97, 13.94], [0.91, 18.24, 14.22], [2.74, 14.58, 15.01], [2.74, 16.97, 15.4], [0.92, 15.83, 16.25], [0.92, 18.39, 16.52], [2.74, 15.22, 17.41], [2.74, 17.65, 17.53], [0.92, 16.61, 18.59], [0.92, 19.09, 19.01], [2.75, 15.53, 19.64], [2.75, 17.88, 19.68], [0.92, 17.62, 32.95], [2.75, 15.7, 33.28], [2.75, 15.7, 30.45], [0.92, 17.62, 30.38], [0.92, 17.62, 27.74], [2.75, 15.7, 27.74], [2.75, 15.7, 25.13], [0.92, 17.62, 25.06], [0.92, 17.58, 21.51], [2.75, 15.74, 22.55], [0.92, 13.78, 32.95], [2.75, 11.86, 33.28], [2.75, 11.86, 30.45], [0.92, 13.78, 30.38], [0.92, 13.78, 27.74], [2.75, 11.86, 27.74], [2.75, 11.88, 25.03], [0.92, 13.79, 25.01], [0.92, 13.83, 21.82], [2.75, 11.91, 22.38], [0.92, 9.94, 32.95], [2.75, 8.02, 33.28], [2.75, 8.02, 30.45], [0.92, 9.94, 30.38], [0.92, 9.94, 27.74], [2.75, 8.02, 27.74], [2.75, 8.03, 25.01], [0.92, 9.95, 25.01], [0.92, 9.94, 21.61], [2.75, 8.03, 22.39], [0.92, 6.1, 32.95], [2.75, 4.18, 33.28], [2.75, 4.18, 30.45], [0.92, 6.1, 30.38], [0.92, 6.1, 27.74], [2.75, 4.18, 27.74], [2.75, 4.17, 25.04], [0.92, 6.1, 25.01], [0.92, 6.08, 21.54], [2.75, 4.13, 22.38], [0.92, 2.26, 32.95], [2.75, 0.35, 33.28], [2.75, 0.35, 30.45], [0.92, 2.27, 30.38], [0.92, 2.27, 27.74], [2.75, 0.35, 27.74], [2.75, 0.34, 25.12], [0.92, 2.26, 25.02], [0.92, 2.18, 21.7], [2.75, 0.28, 22.55]], "largest_force_eV_per_A": 0.031}, "notes_on_the_results": {"warnings": ["Co₂Si relaxed to a volume 6% under that of the measured structure from which it started."]}, "run_times": ["structure search with the learned potential PET-MAD and D3 (146 atoms): 208 s on 16 vCPUs (AMD EPYC).", "r²SCAN+rVV10 relaxation of a slab in our DFT code, 2 runs (50 to 146 atoms): 110 to 7,958 s each on 16 vCPUs (AMD EPYC).", "r²SCAN+rVV10 single point of a slab in our DFT code, 2 runs (50 to 146 atoms): 130 to 5,438 s each on 16 vCPUs (AMD EPYC).", "r²SCAN+rVV10 relaxation of a slab in our DFT code (96 atoms): 123 s on 16 vCPUs (AMD EPYC).", "r²SCAN+rVV10 single point of a slab in our DFT code (96 atoms): 96 s on 16 vCPUs (AMD EPYC)."]}